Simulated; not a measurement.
{"material": "amorphous B₅₈Si₄₂ oxynitride with 7% N", "nominal_atomic_percent": {"B": 21.87, "N": 4.36, "O": 57.93, "Si": 15.84}, "how_its_cells_were_made": "The learned potential PET-MAD-S 1.6 cooled 6 melts of about 101 atoms (starting temperature 4000 to 4500 K) at 110 to 120 K/ps, with its pressure corrected to DFT's, to 45% of their starting temperature, and then to 300 K in a few ps. VASP, in r²SCAN+rVV10 without spin, then relaxed each glass's atoms and volume at 0 K. Springs kept the hot anions from pairing. So fast a quench leaves more disorder than a real glass has, and the composition may really crystallise or unmix.", "cell": "Number 1 of 6. One cell's values scatter about the glass's.", "atoms_in_the_cell": {"B": 22, "N": 4, "O": 59, "Si": 16}, "structure": {"method": "A learned potential's quench, last relaxed in r²SCAN+rVV10 by our DFT code.", "cubic_cell_side_angstrom": 11.316, "positions_angstrom": {"B": [[3.49, 5.82, 7.96], [8.08, 10.15, 9.39], [1.48, 0.01, 0.4], [5.27, 5.35, 4.53], [1.3, 4.77, 11.09], [3.94, 7.63, 8.08], [6.81, 9.5, 4.38], [3.15, 3.99, 9.48], [5.02, 2.66, 10.79], [8.03, 8.14, 8.09], [7.14, 8.19, 2.3], [2.77, 0.72, 7.45], [6.1, 4.58, 11.23], [8.04, 0.58, 10.86], [9.11, 4.87, 5.66], [1.56, 4.26, 8.48], [2.76, 7.66, 2.05], [9.55, 6.23, 7.74], [7.93, 2.82, 3.02], [6.78, 5.34, 6.32], [5.82, 3.01, 4.1], [2.42, 3.32, 4.18]], "N": [[4.66, 6.46, 8.59], [2.97, 4.52, 8.1], [1.76, 4.12, 9.92], [8.03, 9.6, 8.07]], "O": [[5.88, 1.79, 4.73], [1.43, 3.21, 5.12], [6.65, 3.3, 3.03], [2.69, 9.0, 2.26], [3.38, 0.12, 8.52], [3.2, 2.21, 3.95], [10.74, 10.62, 9.66], [8.9, 3.57, 2.41], [5.74, 10.9, 7.54], [2.29, 0.21, 1.47], [3.31, 0.62, 6.2], [10.48, 9.38, 0.61], [0.21, 5.6, 11.1], [9.93, 4.49, 4.67], [6.91, 5.23, 7.66], [8.26, 8.79, 1.8], [4.75, 10.59, 1.38], [10.66, 1.83, 9.02], [5.05, 6.08, 3.42], [6.62, 5.38, 10.27], [2.03, 4.64, 0.92], [1.75, 6.82, 2.47], [1.21, 0.62, 4.66], [6.71, 8.42, 3.57], [1.62, 1.41, 7.73], [8.25, 1.69, 3.74], [6.99, 0.41, 0.42], [7.74, 0.4, 6.09], [2.52, 4.46, 3.44], [0.54, 3.79, 7.75], [9.28, 1.04, 11.2], [0.6, 0.98, 11.29], [7.88, 0.18, 9.54], [6.84, 10.76, 3.84], [10.8, 1.89, 6.29], [6.85, 9.28, 5.73], [8.97, 7.43, 7.41], [6.47, 7.3, 1.52], [7.75, 4.84, 5.48], [10.88, 2.34, 3.57], [4.24, 3.47, 10.01], [10.08, 5.99, 8.97], [4.11, 8.94, 8.21], [2.87, 6.98, 7.45], [0.18, 8.01, 9.95], [5.06, 4.0, 4.61], [1.55, 10.09, 11.08], [3.84, 7.14, 1.39], [7.08, 7.53, 8.85], [6.21, 3.2, 11.16], [9.38, 7.12, 11.28], [3.54, 10.96, 3.72], [8.26, 9.38, 10.51], [0.01, 4.79, 2.55], [5.39, 5.05, 0.97], [9.7, 5.27, 6.81], [5.23, 10.4, 10.11], [4.63, 1.4, 11.09], [5.7, 5.94, 5.7]], "Si": [[1.56, 5.2, 2.37], [5.42, 0.02, 0.11], [10.62, 6.67, 10.33], [10.63, 0.82, 10.28], [0.22, 2.2, 7.71], [4.63, 10.41, 8.6], [10.27, 3.81, 3.25], [5.18, 6.38, 1.84], [6.28, 6.13, 8.88], [7.19, 0.83, 4.61], [0.12, 9.48, 10.61], [3.33, 10.49, 2.18], [7.13, 10.42, 6.88], [0.36, 1.98, 4.93], [2.84, 0.76, 4.65], [9.04, 8.65, 0.41]]}}, "density": {"method": "The volume that VASP's r²SCAN+rVV10 gave after the learned potential's quench.", "known_error": "It was 4% from the measured density (root mean square) in 45 oxide glasses and dense films.", "caution": "Some of these results are doubtful; see the notes after them.", "g_per_cm3": 1.93, "notes_on_the_results": {"caution": ["In this cell, 8.6% of the volume lies over 2.2 Å from any atom, where another cell of this glass has 2%. Such holes can put the density, the conductivity and the dielectric constants far under a dense film's."]}}, "thermal_conductivity": {"method": "Calculated by the harmonic theory of Allen and Feldman, in r²SCAN+rVV10 without spin, by our plane-wave PAW DFT code. That relaxed the cell's atoms again at its volume, to 0.003 eV/Å, and found its force constants by perturbation theory, at 500 eV and Γ. They were interpolated to 4×4×4 wavevectors, with the long-ranged forces of the Born charges. A mode's diffusivity sums its couplings to the others by the heat flux, and we gave that sum's delta function a Gaussian's standard deviation of 1.9 meV, which is four spacings of the lower half of the modes. The modes have Bose–Einstein statistics, and the structure is frozen at every temperature. Anharmonicity, the long free paths of sound waves, any electrons' heat and a film's interfaces are left out.", "known_error": "It usually reads low, and it failed its check on films. For about 55 bulk oxide glasses at room temperature, it gave a median 0.8 of the measured value, and 0.65 to 1.1 for eight in ten. About a quarter of those were measured as diffusivities, which we multiplied by our own heat capacities. For 19 oxide and nitride films the median was 0.8 too, but that range was 0.5 to 1.6, and it predicted the changes between one laboratory's films no better than assuming none. In–Zn and In–Ga–Zn oxides read 0.45 to 0.75, and no oxide of Hf or Zr could be checked. Other temperatures are nearly unchecked, and the cold values can be much lower still, as Si₃N₄'s was at 100 K.", "at_300_k_w_per_m_k": 0.62, "along_x_y_and_z_at_300_k_w_per_m_k": [0.529, 0.663, 0.667], "by_temperature_w_per_m_k": {"100 K": 0.308, "150 K": 0.418, "200 K": 0.501, "250 K": 0.567, "300 K": 0.62, "400 K": 0.7, "500 K": 0.757, "600 K": 0.797}}, "dielectric_response": {"method": "Perturbation theory in r²SCAN+rVV10 by our DFT code, on a shifted 2×2×2 mesh, with the ions' part from the harmonic modes at Γ. One soft mode can dominate that part in a cell.", "known_error": "These weren't themselves checked against measurements. In 356 oxide cells both constants were a median 2% above those of a method in VASP, whose static constant erred by about 25% against measured oxides. That one was 1.6 to 1.8 times too high for five of nine films with much La or Zr, and only 0.4 to 0.6 of the four highest measured constants, those of Nb₂O₅, SrTa₂O₆, LaLuO₃ and a bismuth borate.", "electronic_dielectric_constant": 2.12, "static_dielectric_constant": 3.4, "mean_born_charges_e": {"B": 2.13, "N": -1.73, "O": -1.54, "Si": 3.2}}, "run_times": ["r²SCAN+rVV10 relaxation, perturbation theory with a field and Allen–Feldman sums in our DFT code (101 atoms): 405 s on 16 vCPUs (AMD EPYC)."]}